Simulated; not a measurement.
{"formula": "MgIn2Bi2", "space_group": "Cm", "property": "optical response and colour of a metal", "method": {"name": "r²SCAN+rVV10", "program": "dft", "known_error": "In our tests on 21 metals, its reflectance near 633 nm missed the measured one by 4 percentage points in the median, but by 19 to 28 in copper, TiN and AuAl₂, and in an earlier test by 38 in VN."}, "notes": ["The spectrum is that of independent particles, without local fields or spin–orbit coupling. The free electrons' damping isn't calculated, but taken as 0.1 eV. The transitions between bands are smeared by 0.1 eV, and their lifetimes, which would smooth peaks and dips, are left out.", "A reflectance is a flat surface's at normal incidence, and the colour is that of its mirror reflection in daylight. They and ε are means over polarisations. The film is free-standing and has that mean ε, and the sunlight is AM1.5G. The sphere is far smaller than the wavelength, and a value for a range is a mean over photon energy. The dip is the lowest clear local minimum from 390 to 750 nm, and its place is only rough.", "The lowest plasmon is taken as the first energy at which ε₁ rises through zero with an ε₂ under 2, or under 5 if that zero is sharp. The strongest peak of energy loss can lie far higher. Over 8 eV ε₁ often grazes zero, so the plasmon can be many eV wide, and another zero could have counted. Its energy hasn't been tested against measurement."], "caution": "The crystal's structure or ground state is in some doubt; see the notes after the results.", "structure": {"cell": {"a": 8.807, "b": 4.669, "c": 8.296, "beta": 117.19}, "sites": [["Mg", "2a", 0, 0, 0], ["In", "2a", 0.0601, 0, 0.4376], ["In", "2a", 0.4781, 0, 0.6401], ["Bi", "2a", 0.2625, 0, 0.8664], ["Bi", "2a", 0.6736, 0, 0.2781]], "relaxed_in": "r²SCAN+rVV10", "starting_structure": "a calculated one from the Alexandria database"}, "values": {"unscreened_plasma_energy_of_free_electrons_eV": 3.09, "least_unscreened_plasma_energy_over_polarisations_eV": 2.15, "polarisation_of_plasmon_and_onset": "in the direction in which the crystal conducts best", "lowest_plasmon_eV": 11.39, "interband_onset_eV": null, "reflectance_percent": {"450 nm": 64, "550 nm": 65, "633 nm": 63, "650 nm": 63}, "permittivity_at_633_nm": {"ε1": -1.4, "ε2": 35}, "dip_in_reflectance": {"wavelength_nm": 740, "reflectance_percent": 60}, "interband_ε2": {"0.5 eV": 45, "0.75 eV": 37, "1 eV": 36, "1.25 eV": 46, "1.5 eV": 39, "2 eV": 34, "3 eV": 18, "5 eV": 4.0}, "plasmonic_quality_−ε1/ε2_at_633_nm": 0.04, "colour_CIELAB": {"L*": 84, "a*": -1, "b*": 0, "C*": 1}, "sunlight_absorbed_by_an_opaque_piece_percent": 37, "daylight_through_a_10_nm_film_percent": 13, "width_of_hyperbolic_range_eV": 0.0, "absorption_of_a_small_sphere_in_water_um2_per_um3": {"400 to 700 nm": 9.9, "700 to 1350 nm": 3.1}, "mean_interband_ε2_from_800_to_2500_nm": 41}, "ground_state": {"method": "r²SCAN+rVV10", "program": "dft", "energy_above_hull_meV_per_atom": 86, "magnetic_order": "none"}, "notes_on_the_results": {"notes": ["The free electrons' plasma energy is 3.09 eV (3.9 at 55° from c, 2.9 along b and 2.2 at 27° from a). The plasmon is given for light polarised in the direction in which the crystal conducts best. That polarisation's ε₁ first rises through zero at 0.47 eV, but with an ε₂ of 82 that is too damped to count as a plasmon. The lowest zero that is sharp, or has little loss, is the plasmon at 11.39 eV.", "Up to 8 eV, the mean ε₂ of the transitions between bands has local peaks of 47 at 0.6 eV and 48 at 1.3 eV. For light polarised in the direction in which the crystal conducts best, the ε₂ of the transitions between bands is already over 1 at 0.3 eV, the lowest energy that is looked at, so no onset is given. A clear window, in which it stays under 1 just above the plasmon, is looked for only where the plasmon lies under 5 eV.", "At 633 nm, by axis, ε is −8.1 + 34i nearly perpendicular to the bc plane, −0.86 + 40i at 3° from c and 4.8 + 33i along b. Depending on the polarisation, the reflectance runs from 59 to 66%, a contrast of 7 points.", "The absorption of a small sphere of it in water has no strong, clear peak between 0.5 and 5 eV, but rises to 102 μm² per μm³ by 5 eV. The sphere's plasmon needs ε₁ near −3.5 and a small ε₂.", "From 1.32 eV to 2.15 eV, ε₁ is negative for one polarisation and positive for another, and that is the widest of several such stretches. But to count as hyperbolic it has to be larger in size than ε₂ in both, and no such range is 0.05 eV wide. Within that stretch it comes nearest at 1.52 eV, where ε is −8.6 + 41i at 14° from a and 11 + 36i at 14° from c.", "The remaining notes are on the crystal's structure and ground state.", "The crystal's relaxation moved far from the starting structure."]}, "run_times": {"this_property": ["r²SCAN+rVV10 single point with independent-particle optics (5 atoms, 405 k-points, 76 bands, k·p interpolation between the k-points): 79 s on 4 vCPUs (AMD EPYC)."]}}